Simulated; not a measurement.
{"material": "amorphous Ga₀.₇Al₀.₃O₀.₉₁N₀.₃₉ on InAlAs₂", "family": "amorphous insulators on silicon, germanium and other cubic channels", "design": {"channel": "InAlAs2", "host": "Ga", "guest": "Al", "share": 0.3, "nitrogen": 0.3}, "what": "one periodic stack of amorphous Ga₀.₇Al₀.₃O₀.₉₁N₀.₃₉ and InAlAs₂(001), with two interfaces", "formula": "Al47Ga54In24As40N33O78", "method": "A stack is periodic, with two abrupt interfaces on InAlAs₂(001), and has no native oxide, interlayer, hydrogen or fixed charge. Both of the channel's faces end in Al and In. The insulator has just enough extra anions to take the electrons of the faces' cut bonds. The channel is an unstrained, ordered cell of eight atoms, and not a random alloy. The insulator was melted and quenched between the faces by the learned potential PET-MAD, with every mass set to 25 u, under restraints that keep the channel whole, its back bonds free of anions, the anions apart and the film unpolarised. Then r²SCAN relaxed it for up to about eight steps at one k-point, with the channel's inner planes held, and lined up the two sides by the potentials at their atoms. The insulator's edges are medians over 6 cells of the glass alone, which PET-MAD quenched and r²SCAN relaxed. They are from PBE0 with 1/ε∞ of exact exchange, in one snapshot of PET-MAD's zero-point and 300 K vibrations. The channel's edges are HSE06's at r²SCAN's lattice, with the valence edge raised as spin–orbit coupling raises r²SCAN's. The code is our DFT code, but for the channel's lattice and spin–orbit shift and the glass's ε∞, which are VASP's.", "check_against_measurements": {"summary": "This method failed its check, against internal photoemission from one group on 12 channels and photoemission from seven groups on silicon. Between channels, a change in the insulator's conduction edge over the channel's valence edge was 0.68 eV off (root mean square), where 0.5 was allowed and predicting no change gives 0.70. A change of insulator was 0.69 eV off for electrons, against 0.64, and 0.87 for holes, against 0.92. Without silica, both were about twice as far off as predicting no change. Against internal photoemission, the conduction edges of insulators other than silica lay 0.5 eV too low on silicon, on average, and 0.5 eV too high on germanium. Barriers for holes were 0.7 eV too high on average, and Al₂O₃'s and HfO₂'s on silicon 0.9 to 2.3 eV too high. Nine of the alloy channels weren't compared, SiGe among them. The channel's gap, which the barrier for electrons subtracts, is unchecked, as are the density, the permittivity and the bonds.", "properties": {}}, "caveats": ["The potential feels no long-range field, and it sets where the ions near the interface end up, and so the interface's dipole. Melting eight pairs again in r²SCAN moved their mean barriers by up to 0.7 eV, and the standard errors leave that out.", "A stack has a gap if r²SCAN gives it over 0.3 eV at its one k-point. The others are averaged in, and the mean is unsound if they are the majority.", "By our own rule, a cell is partly crystallised if its cations' strongest Bragg peak is over half a perfect crystal's. Glassy ones have 0.15 to 0.4 of it, and some lie between.", "The hybrid's gaps of these glasses can miss those of real films by about 2 eV either way. Silica's is 9.9 eV against a measured 8.9 (Afanas'ev and Stesmans, 2000)."], "this_stack": {"electron_barrier_ev": -0.406, "hole_barrier_ev": 3.075, "r2scan_gap_at_one_k_point_ev": 0.548}, "mean_of_all_stacks": {"electron_barrier_ev": 0.018, "hole_barrier_ev": 2.652, "percent_with_a_gap": 100.0}, "partly_crystallised": false, "strongest_bragg_peak_of_the_cations": 0.153, "mean_atom_of_the_channel_faces": {"bonds_to_insulator_anions": 2.062, "bonds_to_insulator_cations": 0.5, "bonds_along_the_face": 0.0, "share_with_under_four_bonds": 0.0}, "largest_force_left_ev_angstrom": 0.043, "quench_ps": 14.4, "structure_from_learned_potential": {"lattice_angstrom": [[11.771, 0.0, 0.0], [0.0, 11.771, 0.0], [0.0, 0.0, 34.655]], "sites_fractional": [["Al", 0.0194, 0.0151, 0.4285], ["In", 0.2347, 0.2364, 0.4173], ["Al", 0.0051, 0.524, 0.4242], ["In", 0.2338, 0.7412, 0.435], ["Al", 0.5413, 0.0055, 0.4342], ["In", 0.7289, 0.2414, 0.4224], ["Al", 0.5059, 0.5409, 0.4341], ["In", 0.7446, 0.7489, 0.4234], ["As", 0.1088, 0.3837, 0.3817], ["As", 0.4002, 0.1217, 0.3865], ["As", 0.1188, 0.8768, 0.3863], ["As", 0.3821, 0.6397, 0.3864], ["As", 0.6037, 0.3901, 0.3868], ["As", 0.8911, 0.1328, 0.3826], ["As", 0.6226, 0.8866, 0.3812], ["As", 0.8841, 0.6317, 0.3808], ["Al", 0.9994, 0.2533, 0.3394], ["In", 0.2569, 0.0024, 0.3427], ["Al", 0.0051, 0.7564, 0.3406], ["In", 0.2546, 0.5064, 0.3415], ["Al", 0.5007, 0.2541, 0.3422], ["In", 0.7595, 0.0083, 0.3396], ["Al", 0.5014, 0.7574, 0.3417], ["In", 0.7461, 0.4964, 0.3408], ["As", 0.1142, 0.125, 0.2972], ["As", 0.3858, 0.375, 0.2972], ["As", 0.1142, 0.625, 0.2972], ["As", 0.3858, 0.875, 0.2972], ["As", 0.6142, 0.125, 0.2972], ["As", 0.8858, 0.375, 0.2972], ["As", 0.6142, 0.625, 0.2972], ["As", 0.8858, 0.875, 0.2972], ["Al", 0.0, 0.0, 0.2547], ["In", 0.25, 0.25, 0.2547], ["Al", 0.0, 0.5, 0.2547], ["In", 0.25, 0.75, 0.2547], ["Al", 0.5, 0.0, 0.2547], ["In", 0.75, 0.25, 0.2547], ["Al", 0.5, 0.5, 0.2547], ["In", 0.75, 0.75, 0.2547], ["As", 0.1142, 0.375, 0.2123], ["As", 0.3858, 0.125, 0.2123], ["As", 0.1142, 0.875, 0.2123], ["As", 0.3858, 0.625, 0.2123], ["As", 0.6142, 0.375, 0.2123], ["As", 0.8858, 0.125, 0.2123], ["As", 0.6142, 0.875, 0.2123], ["As", 0.8858, 0.625, 0.2123], ["Al", 0.0, 0.25, 0.1698], ["In", 0.25, 0.0, 0.1698], ["Al", 0.0, 0.75, 0.1698], ["In", 0.25, 0.5, 0.1698], ["Al", 0.5, 0.25, 0.1698], ["In", 0.75, 0.0, 0.1698], ["Al", 0.5, 0.75, 0.1698], ["In", 0.75, 0.5, 0.1698], ["As", 0.1142, 0.125, 0.1274], ["As", 0.3858, 0.375, 0.1274], ["As", 0.1142, 0.625, 0.1274], ["As", 0.3858, 0.875, 0.1274], ["As", 0.6142, 0.125, 0.1274], ["As", 0.8858, 0.375, 0.1274], ["As", 0.6142, 0.625, 0.1274], ["As", 0.8858, 0.875, 0.1274], ["Al", 0.9973, 0.0018, 0.0845], ["In", 0.2474, 0.2511, 0.0839], ["Al", 0.0007, 0.5004, 0.084], ["In", 0.2555, 0.7467, 0.086], ["Al", 0.4967, 0.0036, 0.0848], ["In", 0.7529, 0.2471, 0.0824], ["Al", 0.5066, 0.4978, 0.0847], ["In", 0.7621, 0.7384, 0.0834], ["As", 0.1069, 0.3718, 0.0404], ["As", 0.3824, 0.1299, 0.0401], ["As", 0.1178, 0.8747, 0.0452], ["As", 0.3963, 0.6283, 0.0437], ["As", 0.6231, 0.3827, 0.041], ["As", 0.8905, 0.1203, 0.0383], ["As", 0.6196, 0.8743, 0.0469], ["As", 0.9037, 0.6227, 0.0372], ["Al", 0.9714, 0.2732, 0.9927], ["In", 0.237, 0.0012, 0.9995], ["Al", 0.0666, 0.725, 0.9987], ["In", 0.2642, 0.4874, 0.0057], ["Al", 0.5371, 0.2257, 0.0022], ["In", 0.753, 0.9831, 0.9995], ["Al", 0.4771, 0.7904, 0.0053], ["In", 0.7645, 0.4975, 0.9917], ["N", 0.0663, 0.6474, 0.5477], ["Al", 0.667, 0.3902, 0.6717], ["N", 0.1337, 0.1479, 0.8742], ["Ga", 0.6682, 0.2242, 0.7242], ["O", 0.1334, 0.9156, 0.5571], ["Ga", 0.6586, 0.0051, 0.731], ["O", 0.1521, 0.4244, 0.5858], ["Al", 0.8926, 0.0352, 0.7095], ["N", 0.8601, 0.3566, 0.9695], ["O", 0.3716, 0.8999, 0.5507], ["Ga", 0.8918, 0.7596, 0.9347], ["Ga", 0.4753, 0.8518, 0.707], ["O", 0.8633, 0.7279, 0.8064], ["Ga", 0.8074, 0.3065, 0.9234], ["Al", 0.7583, 0.7811, 0.7035], ["O", 0.0308, 0.8307, 0.6178], ["Ga", 0.2659, 0.0463, 0.8665], ["Ga", 0.0632, 0.6572, 0.8656], ["Ga", 0.9918, 0.071, 0.8474], ["N", 0.9208, 0.9692, 0.4652], ["O", 0.4259, 0.4634, 0.4654], ["Ga", 0.5117, 0.0242, 0.8645], ["O", 0.5196, 0.2532, 0.6009], ["Ga", 0.0134, 0.5019, 0.5719], ["O", 0.0254, 0.8058, 0.9587], ["O", 0.3733, 0.2599, 0.7646], ["O", 0.4445, 0.6334, 0.8571], ["O", 0.6184, 0.1215, 0.4529], ["Ga", 0.558, 0.1027, 0.5869], ["N", 0.9402, 0.3763, 0.5498], ["O", 0.7865, 0.3055, 0.6478], ["O", 0.3167, 0.7939, 0.8181], ["Ga", 0.7168, 0.0811, 0.813], ["Ga", 0.9267, 0.377, 0.6476], ["N", 0.6268, 0.8682, 0.7045], ["N", 0.8013, 0.2518, 0.4778], ["Ga", 0.2204, 0.8369, 0.7227], ["O", 0.3718, 0.8862, 0.9868], ["Al", 0.57, 0.7684, 0.481], ["Al", 0.3215, 0.4094, 0.4943], ["Ga", 0.4269, 0.8649, 0.5981], ["O", 0.7814, 0.9532, 0.8571], ["Ga", 0.6142, 0.3208, 0.8574], ["Al", 0.9553, 0.2128, 0.7834], ["O", 0.9765, 0.035, 0.6681], ["Ga", 0.9598, 0.8447, 0.6661], ["N", 0.6069, 0.1339, 0.7639], ["O", 0.625, 0.7013, 0.8047], ["Ga", 0.49, 0.6503, 0.5622], ["O", 0.96, 0.3153, 0.7443], ["N", 0.5435, 0.3744, 0.8095], ["O", 0.1609, 0.9965, 0.9411], ["O", 0.9962, 0.5501, 0.7514], ["Ga", 0.0251, 0.2453, 0.5533], ["Ga", 0.8875, 0.117, 0.4853], ["Ga", 0.6031, 0.1476, 0.9358], ["N", 0.7579, 0.1034, 0.7009], ["N", 0.2203, 0.4015, 0.7275], ["O", 0.5963, 0.657, 0.4447], ["O", 0.4576, 0.0082, 0.622], ["Al", 0.2306, 0.6431, 0.5355], ["O", 0.3835, 0.1789, 0.6761], ["O", 0.5343, 0.7861, 0.9569], ["O", 0.5407, 0.8682, 0.8444], ["N", 0.7574, 0.3987, 0.8792], ["Ga", 0.8672, 0.4319, 0.8366], ["Ga", 0.3133, 0.7262, 0.8662], ["O", 0.9264, 0.516, 0.6178], ["Al", 0.4559, 0.2874, 0.6454], ["Al", 0.8342, 0.5823, 0.6525], ["O", 0.9767, 0.1111, 0.5861], ["Al", 0.1359, 0.8618, 0.816], ["O", 0.1822, 0.903, 0.8655], ["Al", 0.1656, 0.8788, 0.6362], ["Ga", 0.1805, 0.1512, 0.4958], ["O", 0.2913, 0.8064, 0.6252], ["O", 0.3251, 0.6382, 0.575], ["N", 0.1838, 0.1968, 0.5571], ["O", 0.2028, 0.6223, 0.8862], ["O", 0.3152, 0.328, 0.624], ["O", 0.1717, 0.6361, 0.9794], ["Ga", 0.6501, 0.4213, 0.7739], ["Ga", 0.4145, 0.8832, 0.9353], ["Ga", 0.4784, 0.4123, 0.9362], ["N", 0.7817, 0.8869, 0.9438], ["Ga", 0.0137, 0.801, 0.5632], ["O", 0.6284, 0.1094, 0.9887], ["Al", 0.7681, 0.0012, 0.9055], ["Ga", 0.4887, 0.1931, 0.7977], ["Al", 0.2644, 0.3213, 0.5745], ["O", 0.2759, 0.023, 0.4996], ["Ga", 0.7142, 0.5429, 0.9084], ["Ga", 0.1271, 0.2716, 0.8383], ["N", 0.9469, 0.4869, 0.4714], ["O", 0.3452, 0.9288, 0.6935], ["O", 0.7638, 0.1548, 0.918], ["Ga", 0.5914, 0.8534, 0.792], ["O", 0.8882, 0.4837, 0.6871], ["Ga", 0.2711, 0.6171, 0.9364], ["O", 0.5389, 0.7638, 0.5944], ["N", 0.2692, 0.6902, 0.7347], ["O", 0.4418, 0.6423, 0.6517], ["O", 0.13, 0.1092, 0.4428], ["O", 0.7235, 0.809, 0.4826], ["N", 0.53, 0.1009, 0.5356], ["O", 0.9641, 0.0244, 0.9017], ["Ga", 0.2823, 0.3911, 0.7786], ["O", 0.9611, 0.0838, 0.7506], ["O", 0.8414, 0.7287, 0.6622], ["N", 0.5076, 0.2625, 0.952], ["O", 0.387, 0.0008, 0.9014], ["Ga", 0.9899, 0.6284, 0.7943], ["O", 0.2529, 0.2845, 0.4769], ["O", 0.8649, 0.1392, 0.8187], ["N", 0.5973, 0.1581, 0.8441], ["Ga", 0.0981, 0.135, 0.6633], ["N", 0.7748, 0.0568, 0.5226], ["O", 0.3452, 0.5311, 0.7958], ["Al", 0.2458, 0.8958, 0.5234], ["O", 0.8708, 0.8845, 0.7098], ["N", 0.1608, 0.1686, 0.7155], ["Ga", 0.5257, 0.3634, 0.559], ["N", 0.3834, 0.0625, 0.8262], ["O", 0.2179, 0.5175, 0.5078], ["O", 0.5022, 0.681, 0.5134], ["O", 0.7135, 0.9439, 0.7817], ["Ga", 0.4476, 0.9919, 0.5115], ["O", 0.3319, 0.7616, 0.9174], ["N", 0.3482, 0.4908, 0.9526], ["Ga", 0.0622, 0.5691, 0.4947], ["O", 0.6072, 0.0079, 0.9098], ["Ga", 0.0732, 0.8896, 0.9109], ["N", 0.2086, 0.5637, 0.6546], ["N", 0.7858, 0.4929, 0.7919], ["Ga", 0.44, 0.48, 0.8367], ["Ga", 0.1834, 0.4162, 0.6385], ["Ga", 0.8704, 0.4572, 0.7399], ["Ga", 0.8784, 0.3733, 0.4994], ["Ga", 0.2602, 0.6655, 0.7872], ["O", 0.7498, 0.6693, 0.7351], ["Ga", 0.3488, 0.943, 0.7923], ["O", 0.6008, 0.2332, 0.6715], ["O", 0.6592, 0.6864, 0.8879], ["N", 0.1989, 0.0362, 0.6337], ["N", 0.9711, 0.7774, 0.8858], ["Al", 0.726, 0.1643, 0.6517], ["O", 0.5161, 0.4182, 0.6612], ["N", 0.0676, 0.3086, 0.661], ["Ga", 0.6563, 0.1723, 0.5074], ["O", 0.3711, 0.3703, 0.5424], ["O", 0.62, 0.4873, 0.9462], ["O", 0.9768, 0.3217, 0.8245], ["O", 0.7149, 0.0851, 0.6085], ["O", 0.6903, 0.5349, 0.651], ["O", 0.1148, 0.8453, 0.6841], ["Ga", 0.1206, 0.0676, 0.7552], ["N", 0.1175, 0.7053, 0.8136], ["Al", 0.078, 0.1136, 0.9235], ["O", 0.0015, 0.9332, 0.821], ["Al", 0.5425, 0.5475, 0.6357], ["Al", 0.82, 0.9127, 0.5014], ["O", 0.6373, 0.3206, 0.5283], ["O", 0.884, 0.878, 0.5498], ["O", 0.1038, 0.6235, 0.4453], ["O", 0.4911, 0.4036, 0.8812], ["O", 0.4633, 0.8801, 0.7624], ["Al", 0.0866, 0.3156, 0.7157], ["N", 0.703, 0.3807, 0.7255], ["N", 0.7901, 0.6386, 0.9468], ["O", 0.5344, 0.5111, 0.5852], ["Ga", 0.1374, 0.0624, 0.5818], ["Ga", 0.6767, 0.7597, 0.9385], ["N", 0.1977, 0.9312, 0.7693], ["Al", 0.7538, 0.6491, 0.7838], ["O", 0.0952, 0.1618, 0.7987], ["O", 0.2438, 0.3625, 0.8287], ["Ga", 0.2328, 0.5595, 0.7064], ["Al", 0.5654, 0.7192, 0.8516], ["N", 0.4928, 0.9027, 0.4699], ["O", 0.2343, 0.7609, 0.5014], ["O", 0.9699, 0.5487, 0.8447], ["Ga", 0.304, 0.2431, 0.717], ["O", 0.0233, 0.1692, 0.5065], ["Ga", 0.8848, 0.8424, 0.8424], ["Al", 0.312, 0.6524, 0.6276], ["O", 0.0546, 0.2054, 0.9596], ["Ga", 0.8392, 0.0423, 0.5705], ["Al", 0.3468, 0.0427, 0.6553]]}, "structure_after_r2scan": {"lattice_angstrom": [[11.771, 0.0, 0.0], [0.0, 11.771, 0.0], [0.0, 0.0, 34.655]], "sites_fractional": [["Al", 0.012, 0.0079, 0.4272], ["In", 0.2281, 0.2283, 0.4167], ["Al", 0.9998, 0.5169, 0.4227], ["In", 0.2279, 0.7326, 0.4335], ["Al", 0.5325, 0.9967, 0.4326], ["In", 0.7221, 0.2319, 0.4213], ["Al", 0.4988, 0.5317, 0.4324], ["In", 0.7382, 0.7405, 0.4222], ["As", 0.1062, 0.378, 0.3812], ["As", 0.3957, 0.1182, 0.386], ["As", 0.115, 0.8706, 0.3856], ["As", 0.3779, 0.6355, 0.3855], ["As", 0.6001, 0.3839, 0.3863], ["As", 0.887, 0.1297, 0.3821], ["As", 0.619, 0.8802, 0.3804], ["As", 0.88, 0.6284, 0.38], ["Al", 0.9962, 0.25, 0.339], ["In", 0.2531, 0.9982, 0.3427], ["Al", 0.0019, 0.753, 0.3401], ["In", 0.2514, 0.5024, 0.3414], ["Al", 0.4975, 0.2506, 0.3418], ["In", 0.7561, 0.0042, 0.3395], ["Al", 0.4979, 0.7533, 0.3411], ["In", 0.7426, 0.4927, 0.3408], ["As", 0.1142, 0.125, 0.2972], ["As", 0.3858, 0.375, 0.2972], ["As", 0.1142, 0.625, 0.2972], ["As", 0.3858, 0.875, 0.2972], ["As", 0.6142, 0.125, 0.2972], ["As", 0.8858, 0.375, 0.2972], ["As", 0.6142, 0.625, 0.2972], ["As", 0.8858, 0.875, 0.2972], ["Al", 0.0, 0.0, 0.2547], ["In", 0.25, 0.25, 0.2547], ["Al", 0.0, 0.5, 0.2547], ["In", 0.25, 0.75, 0.2547], ["Al", 0.5, 0.0, 0.2547], ["In", 0.75, 0.25, 0.2547], ["Al", 0.5, 0.5, 0.2547], ["In", 0.75, 0.75, 0.2547], ["As", 0.1142, 0.375, 0.2123], ["As", 0.3858, 0.125, 0.2123], ["As", 0.1142, 0.875, 0.2123], ["As", 0.3858, 0.625, 0.2123], ["As", 0.6142, 0.375, 0.2123], ["As", 0.8858, 0.125, 0.2123], ["As", 0.6142, 0.875, 0.2123], ["As", 0.8858, 0.625, 0.2123], ["Al", 0.0, 0.25, 0.1698], ["In", 0.25, 0.0, 0.1698], ["Al", 0.0, 0.75, 0.1698], ["In", 0.25, 0.5, 0.1698], ["Al", 0.5, 0.25, 0.1698], ["In", 0.75, 0.0, 0.1698], ["Al", 0.5, 0.75, 0.1698], ["In", 0.75, 0.5, 0.1698], ["As", 0.1142, 0.125, 0.1274], ["As", 0.3858, 0.375, 0.1274], ["As", 0.1142, 0.625, 0.1274], ["As", 0.3858, 0.875, 0.1274], ["As", 0.6142, 0.125, 0.1274], ["As", 0.8858, 0.375, 0.1274], ["As", 0.6142, 0.625, 0.1274], ["As", 0.8858, 0.875, 0.1274], ["Al", 0.9982, 0.0003, 0.0846], ["In", 0.2479, 0.2496, 0.0841], ["Al", 0.0022, 0.4979, 0.0837], ["In", 0.2568, 0.7448, 0.0863], ["Al", 0.498, 0.0008, 0.0849], ["In", 0.7532, 0.246, 0.0828], ["Al", 0.5075, 0.4955, 0.0847], ["In", 0.7627, 0.737, 0.0842], ["As", 0.1031, 0.3643, 0.0394], ["As", 0.3819, 0.1252, 0.0394], ["As", 0.1137, 0.8672, 0.0448], ["As", 0.3942, 0.6224, 0.0429], ["As", 0.619, 0.3751, 0.0394], ["As", 0.8894, 0.1168, 0.0375], ["As", 0.6154, 0.8658, 0.0463], ["As", 0.9008, 0.6192, 0.0366], ["Al", 0.9665, 0.2675, 0.9909], ["In", 0.2359, 0.9936, 0.0008], ["Al", 0.0644, 0.7163, 0.9989], ["In", 0.2616, 0.4798, 0.0057], ["Al", 0.5356, 0.215, 0.0001], ["In", 0.7515, 0.9745, 0.0005], ["Al", 0.4732, 0.7819, 0.0045], ["In", 0.7611, 0.4895, 0.9917], ["N", 0.0567, 0.636, 0.5467], ["Al", 0.6592, 0.3753, 0.6698], ["N", 0.125, 0.1321, 0.8732], ["Ga", 0.637, 0.2091, 0.7209], ["O", 0.1235, 0.9043, 0.5563], ["Ga", 0.6416, 0.9945, 0.7298], ["O", 0.1433, 0.4125, 0.5852], ["Al", 0.8795, 0.0236, 0.7097], ["N", 0.8559, 0.3516, 0.9672], ["O", 0.3626, 0.8875, 0.5497], ["Ga", 0.887, 0.7458, 0.9352], ["Ga", 0.4642, 0.8405, 0.7079], ["O", 0.856, 0.7142, 0.805], ["Ga", 0.7994, 0.2965, 0.9226], ["Al", 0.75, 0.7665, 0.7033], ["O", 0.0211, 0.8195, 0.6175], ["Ga", 0.2594, 0.0322, 0.8675], ["Ga", 0.0575, 0.6398, 0.8654], ["Ga", 0.9915, 0.0534, 0.8479], ["N", 0.9116, 0.9598, 0.463], ["O", 0.4139, 0.4553, 0.4628], ["Ga", 0.5057, 0.0092, 0.8632], ["O", 0.5058, 0.2395, 0.5981], ["Ga", 0.0054, 0.4903, 0.571], ["O", 0.0215, 0.7936, 0.9579], ["O", 0.3554, 0.2476, 0.7661], ["O", 0.4404, 0.6183, 0.8546], ["O", 0.6114, 0.1117, 0.4511], ["Ga", 0.5488, 0.0898, 0.5851], ["N", 0.9332, 0.366, 0.5478], ["O", 0.7803, 0.2907, 0.6468], ["O", 0.3044, 0.7795, 0.8182], ["Ga", 0.7242, 0.0501, 0.8223], ["Ga", 0.9193, 0.3634, 0.6471], ["N", 0.6168, 0.849, 0.7074], ["N", 0.7935, 0.2408, 0.4765], ["Ga", 0.2097, 0.8233, 0.7226], ["O", 0.3657, 0.8755, 0.986], ["Al", 0.5625, 0.7584, 0.4795], ["Al", 0.3123, 0.4004, 0.4929], ["Ga", 0.417, 0.8524, 0.5972], ["O", 0.7781, 0.9347, 0.8576], ["Ga", 0.6052, 0.3046, 0.8551], ["Al", 0.9484, 0.1983, 0.7837], ["O", 0.964, 0.0239, 0.668], ["Ga", 0.9498, 0.8338, 0.6658], ["N", 0.5457, 0.1117, 0.749], ["O", 0.6188, 0.689, 0.8027], ["Ga", 0.4808, 0.6387, 0.5608], ["O", 0.9521, 0.3, 0.744], ["N", 0.5356, 0.3589, 0.8073], ["O", 0.1562, 0.9849, 0.9401], ["O", 0.99, 0.5349, 0.7509], ["Ga", 0.0158, 0.2337, 0.5525], ["Ga", 0.8801, 0.1065, 0.4845], ["Ga", 0.6009, 0.1336, 0.9344], ["N", 0.7436, 0.0911, 0.7007], ["N", 0.2106, 0.3882, 0.7265], ["O", 0.5897, 0.6479, 0.4429], ["O", 0.4472, 0.996, 0.6208], ["Al", 0.2207, 0.6321, 0.5349], ["O", 0.3727, 0.1681, 0.6745], ["O", 0.5284, 0.7765, 0.9554], ["O", 0.5343, 0.8552, 0.8421], ["N", 0.7465, 0.3853, 0.8775], ["Ga", 0.8574, 0.4176, 0.8362], ["Ga", 0.3094, 0.7066, 0.8655], ["O", 0.9192, 0.5025, 0.6175], ["Al", 0.4472, 0.2742, 0.6434], ["Al", 0.8266, 0.5685, 0.6523], ["O", 0.968, 0.0979, 0.5847], ["Al", 0.1308, 0.8454, 0.8162], ["O", 0.1738, 0.892, 0.8652], ["Al", 0.1565, 0.8658, 0.6359], ["Ga", 0.1726, 0.1406, 0.495], ["O", 0.2811, 0.7926, 0.6241], ["O", 0.3164, 0.6248, 0.5742], ["N", 0.175, 0.1852, 0.5562], ["O", 0.1979, 0.6054, 0.885], ["O", 0.3072, 0.3172, 0.6224], ["O", 0.1675, 0.6264, 0.9784], ["Ga", 0.6416, 0.4054, 0.772], ["Ga", 0.406, 0.8694, 0.935], ["Ga", 0.4703, 0.3985, 0.9345], ["N", 0.7785, 0.8733, 0.9437], ["Ga", 0.0051, 0.7891, 0.5628], ["O", 0.628, 0.0997, 0.9867], ["Al", 0.7723, 0.9886, 0.9067], ["Ga", 0.4766, 0.1684, 0.7943], ["Al", 0.2554, 0.3103, 0.5732], ["O", 0.2667, 0.0112, 0.4986], ["Ga", 0.7053, 0.5305, 0.9075], ["Ga", 0.1177, 0.2582, 0.8386], ["N", 0.9397, 0.4767, 0.4692], ["O", 0.3359, 0.9152, 0.6925], ["O", 0.7613, 0.1439, 0.9154], ["Ga", 0.5842, 0.8404, 0.7894], ["O", 0.8779, 0.4687, 0.6869], ["Ga", 0.2647, 0.6036, 0.936], ["O", 0.5302, 0.7528, 0.5927], ["N", 0.259, 0.6764, 0.7339], ["O", 0.4344, 0.6284, 0.65], ["O", 0.1234, 0.1008, 0.4414], ["O", 0.7157, 0.7989, 0.4815], ["N", 0.5239, 0.0855, 0.5337], ["O", 0.9551, 0.0094, 0.9016], ["Ga", 0.2681, 0.3786, 0.7783], ["O", 0.9521, 0.0706, 0.7503], ["O", 0.8326, 0.7155, 0.6617], ["N", 0.504, 0.2485, 0.9493], ["O", 0.3829, 0.9865, 0.9006], ["Ga", 0.9823, 0.612, 0.7941], ["O", 0.2449, 0.2743, 0.476], ["O", 0.865, 0.1201, 0.8201], ["N", 0.5944, 0.1399, 0.8385], ["Ga", 0.0886, 0.1204, 0.663], ["N", 0.7681, 0.0459, 0.5213], ["O", 0.3374, 0.5167, 0.7943], ["Al", 0.2362, 0.8845, 0.5227], ["O", 0.8598, 0.8725, 0.7091], ["N", 0.1525, 0.1534, 0.7146], ["Ga", 0.5155, 0.351, 0.5572], ["N", 0.3753, 0.0476, 0.8261], ["O", 0.2083, 0.5074, 0.5067], ["O", 0.495, 0.6703, 0.512], ["O", 0.6971, 0.9451, 0.7816], ["Ga", 0.4384, 0.9778, 0.51], ["O", 0.3255, 0.748, 0.9159], ["N", 0.3387, 0.4741, 0.9505], ["Ga", 0.0534, 0.559, 0.4935], ["O", 0.6069, 0.9972, 0.9068], ["Ga", 0.0696, 0.8745, 0.9115], ["N", 0.1999, 0.5503, 0.6538], ["N", 0.7785, 0.4768, 0.79], ["Ga", 0.4336, 0.4638, 0.8349], ["Ga", 0.1756, 0.4021, 0.6379], ["Ga", 0.8642, 0.4418, 0.7396], ["Ga", 0.873, 0.3621, 0.4972], ["Ga", 0.2517, 0.6502, 0.7865], ["O", 0.7456, 0.6519, 0.734], ["Ga", 0.34, 0.9273, 0.7927], ["O", 0.5913, 0.2196, 0.6666], ["O", 0.6536, 0.6754, 0.8863], ["N", 0.1895, 0.0229, 0.633], ["N", 0.9675, 0.7615, 0.8858], ["Al", 0.7195, 0.1498, 0.6506], ["O", 0.5083, 0.4047, 0.6593], ["N", 0.0594, 0.2944, 0.6603], ["Ga", 0.6491, 0.1601, 0.506], ["O", 0.3612, 0.3602, 0.5409], ["O", 0.6093, 0.4752, 0.9438], ["O", 0.967, 0.3077, 0.824], ["O", 0.7068, 0.0717, 0.6071], ["O", 0.683, 0.5202, 0.6493], ["O", 0.1051, 0.8335, 0.6838], ["Ga", 0.1123, 0.0542, 0.7551], ["N", 0.1093, 0.6889, 0.813], ["Al", 0.0706, 0.1001, 0.9234], ["O", 0.9956, 0.9167, 0.8205], ["Al", 0.535, 0.5335, 0.6341], ["Al", 0.813, 0.902, 0.5001], ["O", 0.6252, 0.3087, 0.5258], ["O", 0.8761, 0.8669, 0.549], ["O", 0.097, 0.616, 0.4442], ["O", 0.4808, 0.3844, 0.8789], ["O", 0.4496, 0.8589, 0.7625], ["Al", 0.0788, 0.3007, 0.7151], ["N", 0.6888, 0.3615, 0.7238], ["N", 0.7828, 0.6258, 0.9452], ["O", 0.5262, 0.4989, 0.5835], ["Ga", 0.1281, 0.0509, 0.581], ["Ga", 0.6713, 0.7491, 0.9376], ["N", 0.1896, 0.9173, 0.769], ["Al", 0.7468, 0.6338, 0.7827], ["O", 0.0899, 0.1513, 0.7975], ["O", 0.2278, 0.3555, 0.8283], ["Ga", 0.2199, 0.5456, 0.7058], ["Al", 0.5601, 0.707, 0.85], ["N", 0.4835, 0.8917, 0.4675], ["O", 0.2252, 0.7497, 0.501], ["O", 0.9604, 0.5345, 0.844], ["Ga", 0.2969, 0.2261, 0.7174], ["O", 0.0153, 0.1604, 0.5052], ["Ga", 0.8834, 0.8228, 0.8428], ["Al", 0.3037, 0.6388, 0.6268], ["O", 0.0452, 0.1997, 0.9565], ["Ga", 0.8303, 0.0283, 0.5695], ["Al", 0.3378, 0.0307, 0.6546]]}, "definitions": "The barrier for holes is the channel's valence edge less the insulator's, and that for electrons is the insulator's conduction edge less the channel's. By our own rule, the glass's valence edge passes over one filled level for every 20 anions, which in oxides usually puts it 0.2 to 0.7 eV under the highest, and with nitrogen can put it further. Its conduction edge passes over up to as many empty levels that are spread over fewer than ten atoms.", "run_times": ["r²SCAN and HSE06 on the channel's crystal in our DFT code (8 atoms): 322 s on 16 vCPUs (Intel Xeon).", "melt, quench and vibrations of the glass with PET-MAD, 6 runs (129 atoms): 3,050 to 4,004 s each on 4 vCPUs (AMD EPYC).", "r²SCAN relaxation of the glass in our DFT code, 6 runs (129 atoms): 147 to 541 s each on 16 vCPUs (AMD EPYC, Intel Xeon).", "levels of the glass in our DFT code, once with HSE06 and twice with dielectric-dependent PBE0, 6 runs (129 atoms): 323 to 1,130 s each on 16 vCPUs (AMD EPYC, Intel Xeon).", "melt and quench of the insulator on the channel with PET-MAD, 10 runs (276 atoms): 1,274 to 2,020 s each on 16 vCPUs (AMD EPYC).", "r²SCAN relaxation of the stack in our DFT code, 10 runs (276 atoms): 225 to 588 s each on 16 vCPUs (AMD EPYC, Intel Xeon)."]}